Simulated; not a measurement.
{"formula": "Sc3Te4", "space_group": "C2/m", "property": "surface energy and work function", "of": {"face": "(1 0 0)", "termination": "half a plane of Sc, with Te at 1.59 Å, Te at 1.74 Å, Sc at 3.31 Å and Sc at 3.42 Å beneath it as cut"}, "method": {"name": "r²SCAN+rVV10 on a slab", "program": "dft", "known_error": "In our r²SCAN tests on four faces of Fe and Ni, work functions were 0.25 to 1.0 eV too low, and Fe's mean surface energy matched measurement; other magnets' are untested."}, "notes": ["The slab was started in the crystal's magnetic order, and no other was tried at the face.", "The surface stress is rough: in our test on one face of a metal, it went from 0.8 to 1.9 N/m with the mesh and the thickness.", "The cut leaves half of one plane on each side, and a face that ends in a whole plane can have very different values.", "The cut breaks 10.1 Sc–Te (2.90 to 2.94 Å) and 3.4 Sc–Sc (3.42 Å) bonds per nm², for the two new faces together.", "The slab is bare and stoichiometric. A learned potential (PET-OMat) chose its cut and starting positions, from which r²SCAN+rVV10 relaxed it. A reconstruction may have been missed, and no other thickness was tried.", "The values leave out spin–orbit coupling."], "caution": "The crystal's structure or ground state is in some doubt; see the notes after the results.", "values": {"surface_energy_J_per_m2": 0.76, "work_function_eV": 2.92, "tensile_surface_stress_averaged_over_directions_N_per_m": -0.4, "outer_atoms_move_out_from_slab_middle_A": {"Sc": -0.45}}, "structure": {"cell": {"a": 15.221, "b": 4.114, "c": 7.209, "beta": 117.87}, "sites": [["Sc", "2a", 0, 0, 0], ["Sc", "4i", 0.254, 0, 0.2735], ["Te", "4i", 0.1182, 0, 0.4528], ["Te", "4i", 0.3709, 0, 0.0373]], "relaxed_in": "r²SCAN+rVV10", "starting_structure": "a calculated one from the Alexandria database", "slab": {"atoms": 56, "thickness_A": 13.5, "surface_cell": {"a": 8.23, "b": 14.42, "gamma": 90.0}}}, "ground_state": {"method": "r²SCAN+rVV10", "program": "dft", "energy_above_hull_meV_per_atom": 5, "magnetic_order": "antiferromagnetic", "kind_of_order_is_decided_in_this_method": false}, "notes_on_the_results": {"notes": ["The remaining notes are on the crystal's structure and ground state.", "The crystal lies 5 meV per atom above another structure of this formula, one built by analogy with a form of Y₃Te₄, in space group Pbam.", "The magnetic order is undecided, since the lowest states are too close to rank with confidence. DFT often gives a metal weak moments that the real one lacks, so this one's may not be real."]}, "run_times": {"this_property": ["The learned potential PET-OMat, first guess at the structure, which DFT may not use (14 atoms): 9 s on 4 vCPUs (AMD EPYC).", "The learned potential PET-OMat, screening and relaxations of candidate slabs, 3 runs (at most 96 atoms): from 61 s (1 face) to 2.4 min (16 faces) on 16 vCPUs, summing to 4.8 min.", "r²SCAN+rVV10 relaxation in a fixed cell, 4 runs (spin-polarised, cell with vacuum): from 93 s (56 atoms, 15 k-points, 4 steps) to 15 min (56 atoms, 15 k-points, 6 steps) on 16 vCPUs, summing to 21 min.", "r²SCAN+rVV10 single point, 8 runs (spin-polarised): from 66 s (14 atoms, 588 k-points) to 16 min (56 atoms, 28 k-points, cell with vacuum) on 16 vCPUs, summing to 32 min.", "Together these used 15 vCPU-hours.", "These runs were for 4 cuts of its faces together."]}}